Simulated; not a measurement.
{"formula": "CaMg2As2", "space_group": "P-3m1", "property": "point defect", "of": {"defect": "Al on Mg's site"}, "method": {"name": "HSE06 supercell at one k-point, with the atoms held where r²SCAN left them after a search in PBEsol, and corrected for its size", "program": "VASP 6.6.1, with our DFT code for the band gap and the permittivities, and pydefect 0.10.1 for the correction"}, "notes": ["Charges from +1 to −1 were calculated, in a supercell of 50 atoms whose images lie 10.4 Å apart. There, at one mean-value k-point, away from Γ, VASP relaxed ten defect structures with PBEsol, and then, with r²SCAN, the best at each charge that the defect held. A relaxation stops, often at its first step in the second functional, once it is predicted to gain under 4 meV more in the first or 8 meV in the second, and that gain is counted. One that runs out of steps may have up to 50 meV left. The size correction (after Kumagai and Oba) uses a static permittivity of 13.2 to 15.6 by axis.", "Only the nearest neighbours are listed, so longer bonds may be left out.", "A shallow level's depth isn't the hybrid's own, since the model takes its mass and permittivity from the study in r²SCAN.", "The remaining notes are on the crystal's structure and ground state.", "The gap in r²SCAN is typically 20 to 30% too narrow, by our tests."], "caution": "Some of these results are doubtful; see the notes after them.", "values": {"host_band_gap_eV": 1.91, "stable_charges": [1, 0], "transition_levels": [{"charges": "+1/0", "above_valence_band_eV": 1.88, "below_conduction_band_eV": 0.03, "kind": "shallow donor"}]}, "structure": {"cell": {"a": 4.347, "c": 7.117}, "sites": [["Ca", "1a", 0, 0, 0], ["Mg", "2d", "1/3", "2/3", 0.3662], ["As", "2d", "1/3", "2/3", 0.7492]], "relaxed_in": "r²SCAN", "starting_structure": "a measured one from the Crystallography Open Database"}, "ground_state": {"method": "r²SCAN", "program": "our DFT code", "energy_above_hull_meV_per_atom": 0, "magnetic_order": "none"}, "notes_on_the_results": {"notes": ["VASP then ran HSE06 on two of the defect's structures and on the perfect cell, with the atoms held. Those are the states that were stable in r²SCAN or might become so, and the hybrid hasn't tested any other charge. The valence-band top is the perfect cell's highest level, moved by r²SCAN's step from its k-point to the true top, and the gap of 1.9 eV is HSE06's by our DFT code.", "As the Fermi level rises through the gap, the defect's charge goes from +1 to 0. (+1/0) is shallow: no deeper state of its electron was found, and a hydrogen-like model with a calculated band mass of 0.39 free-electron masses binds it by roughly 0.028 eV. No negative state was found to be stable in the gap.", "Counting from the valence-band top, the study from r²SCAN's energies, in the same gap, has (+1/0) shallow, about 0.028 eV from the conduction-band bottom by a hydrogen-like model.", "At a charge of +1, it has 4 As at 2.52 to 2.56 Å and 3 Mg at 3.16 Å, where Mg had 4 As at 2.64 to 2.73 Å and 3 Mg at 3.15 Å.", "In HSE06 some of the charge is in a band at a charge of 0, so that state is left out.", "At a charge of −1 the extra electrons spread widely from each of the search's usual starting structures that settled in PBEsol, whose conduction band lies too low. So four distorted starting structures were relaxed again at a k-point where that band lies 0.43 eV higher. None gave a settled structure with those electrons localised in the gap. A DX centre isn't ruled out.", "These further numbers aren't settled. A state at a charge of 0 isn't counted, since some of the charge is in a band. If it is counted, then by HSE06's own states, at +1 and 0, (+1/0) lies 0.21 eV below the conduction-band bottom. The energy of so spread an electron depends on the cell. At its one k-point, the perfect crystal's lowest empty level lies 0.11 eV above the conduction-band bottom, and the electron gains up to 0.11 eV by exchange with itself."], "on_the_method": {"known_error": "Twenty donors' levels were 0.13 eV from measured ones on average, but the eight deeper than 0.1 eV were 0.3 off and the worst 1.2."}}, "run_times": {"this_property": ["Our DFT code, r²SCAN single point (5 atoms, 108 k-points): 4 s on 4 vCPUs (AMD EPYC).", "Our DFT code, HSE06 single point with band energies (5 atoms, 108 k-points, bands at 2 k-points): 23 s on 16 vCPUs (AMD EPYC).", "Our DFT code, r²SCAN single point with band energies (5 atoms, 196 k-points, bands at 4 k-points): 5 s on 4 vCPUs (AMD EPYC).", "Our DFT code, r²SCAN DFPT Γ-point phonons, permittivity and Born charges with their ground state (5 atoms, 144 k-points, 405-point k-mesh for the density and further k-points of its own for the field's response): 19 s on 16 vCPUs (AMD EPYC).", "pydefect, finite-size charge corrections, 10 runs: 2 to 3 s each on 4 vCPUs, summing to 21 s.", "Its runs, timed or not, include those on the perfect crystal, and the semilocal search for the defect's structures."]}}